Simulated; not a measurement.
{"formula": "Ta2N", "space_group": "P-31m", "property": "a calculation that gave no result", "of": {"calculation": "a search for hops in a learned potential", "settings": {"ion": "N", "by": "interstitial"}}, "method": {"name": "a search for hops in a learned potential, for the crystal as relaxed in r²SCAN", "program": "UPET 0.3.1, and the DFT code"}, "structure": {"cell": {"a": 5.292, "c": 4.928}, "sites": [["Ta", "6k", 0.3333, 0, 0.2466], ["N", "1a", 0, 0, 0], ["N", "2d", "1/3", "2/3", 0.5]], "relaxed_in": "r²SCAN", "starting_structure": "a calculated one from the Materials Project"}, "ground_state": {"method": "r²SCAN", "program": "dft", "energy_above_hull_meV_per_atom": 0, "magnetic_order": "none"}, "notes_on_the_results": {"notes": ["No barrier is given for interstitial N, since the search in the learned potential failed to reach the saddle of a hop that may decide the barrier, and a second search, in PET-OMat, gave no sound path either. So DFT had no sound path to calculate. The search ran in the learned potential PET-MAD, in a supercell of 54 atoms that repeats every 9.2 Å, with the crystal's lattice held. The interstitial and its saddles were then relaxed again in a cell of 324 atoms (15.9 Å), whose energies are given. The interstitial can rest in several forms. Form A is at (0.33, 0.67, 0.00), with 6 Ta at 2.17 Å and 2 N at 2.58 Å. Form B, which is 0.31 eV higher, is at (0.00, 0.00, 0.50), with 6 Ta at 2.19 Å and 8 N at 2.58 to 3.01 Å. Energies are counted from the interstitial's lowest form. The interstitial's lowest hops are one from form A to form A, of 3.05 Å along ⟨1 −1 0⟩, with its saddle at 2.28 eV; one from form A to form A, in which 2 atoms move together, by 3.92 and 2.46 Å, at 3.40 eV in the smaller cell; one from form A to form A, in which 2 atoms move together, by 3.06 and 3.05 Å, at 3.43 eV; one from form B to form B, in which 2 atoms move together, by 2.47 and 2.46 Å, at 3.52 eV; one from form A to form B, in which 2 atoms move together, by 3.05 and 2.46 Å, at 3.69 eV. A saddle that is given only for the smaller cell couldn't be followed into the larger. Of 11 candidate hops, 5 were followed to a saddle. As the potential relaxes them, without DFT, the hops that it followed to a saddle cross the crystal in the ab plane at 2.28 eV, which is at best an upper limit. That figure doesn't count as a value. Halfway along, and roughly relaxed by the potential in the smaller cell, one hop whose saddle wasn't reached lies at 2.84 eV. The search broke down there, so that is no result. Every barrier, place, length and energy here, but the perfect crystal's, comes from structures that the learned potential relaxed and DFT didn't. Fixed settings of the search for hops, unless a run says otherwise: BFGS relaxes the defect's forms to 0.015 eV/Å or for 150 steps, whichever comes first. A band starts with 5 to 9 images between its ends, and has springs of 1 eV/Å² and the improved tangent. FIRE moves it to 0.3 eV/Å or for 25 steps, and then, with its top image climbing and looser limits for the others, to 0.04 eV/Å or for 80 steps. A band that passes a resting place is split there. A top image that hasn't settled is then moved on its own, by BFGS. A hop is given up if its ends relax to other places, if over 0.12 eV/Å is left on its top image, or if an atom jumps over 2.2 Å between images. In a larger cell BFGS relaxes each form and saddle to 0.01 eV/Å or for 110 steps, with a saddle kept from moving along its band. Any band still running 120 minutes into the search is stopped, and so is any relaxation at 180 minutes. Within one search, any second potential only recalculates the energies, with no atom moved, and its figures aren't given here.", "In hindsight, the atoms don't move in step in the hops whose moves are 3.92 and 2.46 Å; and 2.47 and 2.46 Å; and 3.05 and 2.46 Å, though they're said to move together. At the top of each path, at least one of them has under a third of the fastest one's pace, for the length of its move."]}, "run_times": {"this_calculation": ["The learned potential PET-MAD, relaxations and nudged elastic bands for an interstitial's hops (55 atoms, at least 5 paths, minima and saddles relaxed again with 325 atoms): 80 min on 16 vCPUs (AMD EPYC).", "The learned potential PET-OMat, relaxations and nudged elastic bands for an interstitial's hops (55 atoms, at least 5 paths, minima and saddles relaxed again with 325 atoms): 47 min on 16 vCPUs (AMD EPYC).", "Together these used 34 vCPU-hours."]}}